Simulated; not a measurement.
{"series": "Si (in place of Cu) paired with another guest in CuAl₂", "what_changes": "the other guest", "about": "These values are gathered from the members' own records, and the series may have further members that aren't given here. A pair of members is compared in the methods that have both. The methods disagree on it if two put it in opposite orders, each by more than any stated margin, and it's otherwise too close to tell if one is within that margin. Signs are counted likewise. A percentage is null where the mean size is within the margin. Agreement between methods doesn't show that they're right.", "quantities": [{"quantity": "the greatest binding energy among the forms calculated, positive where the two attract, in eV", "methods_and_checks": ["Plane-wave PAW DFT in VASP 6.6.1, at 0 K and with no zero-point energy, in one periodic supercell of the ideal crystal. The learned potential PET-MAD proposed starts, and r²SCAN relaxed them. PBEsol and RPBE are single points on those structures, scaled to each one's own volume, and might themselves prefer others. All three share r²SCAN's corrections for a denser k-mesh and for elastic images. Against five measured pairs of substitutional metals in Cu and Ag, r²SCAN's mean error is 0.03 eV (29%), and it missed our mark on their differences, so close members may be out of order. It binds six measured pairs with interstitial guests in Nb and Ta 8 to 80% too weakly, which met our mark for two interstitials, and missed it for an interstitial with a substitutional guest. Compounds haven't been checked. In three tests in Al and Cu, a larger cell moved r²SCAN's values by 0.001 to 0.08 eV (2 to 60%)."], "members": [{"member": "C (between the sites)", "note": "r²SCAN's are 3.22 Å apart. Its own record lists doubts.", "r²SCAN": 0.009, "PBEsol": 0.003, "RPBE": -0.007}, {"member": "O (between the sites)", "note": "r²SCAN's are 3.09 Å apart. Its own record lists doubts.", "r²SCAN": 0.007, "PBEsol": -0.001, "RPBE": -0.004}], "agreement": {"margin": 0.02, "all methods": {"on_each_member's_sign": {"agree": 0, "disagree": 0, "too_close_to_tell": 2}, "on_each_pair's_order": {"agree": 0, "disagree": 0, "too_close_to_tell": 1}}, "PBEsol against r²SCAN": {"on_each_member's_sign": {"agree": 0, "disagree": 0, "too_close_to_tell": 2}, "on_each_pair's_order": {"agree": 0, "disagree": 0, "too_close_to_tell": 1}, "mean_difference": -0.007, "mean_absolute_difference_as_percent_of_the_mean_size": null, "mean_absolute_difference_in_changes_between_members_as_percent_of_their_mean_size": null}, "RPBE against r²SCAN": {"on_each_member's_sign": {"agree": 0, "disagree": 0, "too_close_to_tell": 2}, "on_each_pair's_order": {"agree": 0, "disagree": 0, "too_close_to_tell": 1}, "mean_difference": -0.0135, "mean_absolute_difference_as_percent_of_the_mean_size": null, "mean_absolute_difference_in_changes_between_members_as_percent_of_their_mean_size": null}}}, {"quantity": "the binding energy of the closest form calculated (r²SCAN's lowest of any within 0.15 Å of the least distance), positive where the two attract, in eV", "methods_and_checks": ["Plane-wave PAW DFT in VASP 6.6.1, at 0 K and with no zero-point energy, in one periodic supercell of the ideal crystal. The learned potential PET-MAD proposed starts, and r²SCAN relaxed them. PBEsol and RPBE are single points on those structures, scaled to each one's own volume, and might themselves prefer others. All three share r²SCAN's corrections for a denser k-mesh and for elastic images. Against five measured pairs of substitutional metals in Cu and Ag, r²SCAN's mean error is 0.03 eV (29%), and it missed our mark on their differences, so close members may be out of order. It binds six measured pairs with interstitial guests in Nb and Ta 8 to 80% too weakly, which met our mark for two interstitials, and missed it for an interstitial with a substitutional guest. Compounds haven't been checked. In three tests in Al and Cu, a larger cell moved r²SCAN's values by 0.001 to 0.08 eV (2 to 60%)."], "members": [{"member": "C (between the sites)", "note": "r²SCAN's are 3.22 Å apart. Its own record lists doubts.", "r²SCAN": 0.009, "PBEsol": 0.003, "RPBE": -0.007}, {"member": "O (between the sites)", "note": "r²SCAN's are 3.09 Å apart. Its own record lists doubts.", "r²SCAN": 0.007, "PBEsol": -0.001, "RPBE": -0.004}], "agreement": {"margin": 0.02, "all methods": {"on_each_member's_sign": {"agree": 0, "disagree": 0, "too_close_to_tell": 2}, "on_each_pair's_order": {"agree": 0, "disagree": 0, "too_close_to_tell": 1}}, "PBEsol against r²SCAN": {"on_each_member's_sign": {"agree": 0, "disagree": 0, "too_close_to_tell": 2}, "on_each_pair's_order": {"agree": 0, "disagree": 0, "too_close_to_tell": 1}, "mean_difference": -0.007, "mean_absolute_difference_as_percent_of_the_mean_size": null, "mean_absolute_difference_in_changes_between_members_as_percent_of_their_mean_size": null}, "RPBE against r²SCAN": {"on_each_member's_sign": {"agree": 0, "disagree": 0, "too_close_to_tell": 2}, "on_each_pair's_order": {"agree": 0, "disagree": 0, "too_close_to_tell": 1}, "mean_difference": -0.0135, "mean_absolute_difference_as_percent_of_the_mean_size": null, "mean_absolute_difference_in_changes_between_members_as_percent_of_their_mean_size": null}}}]}